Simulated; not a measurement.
{"subject": "A step of wet etching: the Si–Si bond of SiH(OH)₂–SiH₃, attacked in water by OH⁻, with 3 further water molecules", "context": "The cluster is a free molecule that stands for one site of silicon, with no lattice to hold it. The etchant is met in TMAH, KOH and ammonia baths. Clusters and etchants are crossed systematically, so this needn't be a workable etch, and one step's rate isn't a film's etch rate.", "cluster_smiles": "O[SiH:1](O)[SiH3:2]", "etchant_smiles": "[OH-:3]", "numbered_atoms": "1 is the centre, 2 leaves it, and 3 or an atom like it attacks. Protons on N, O, S and halogens are free to move, so the names are of the starting forms.", "total_charge": -1, "method": {"search": "A learned potential (OrbMol-v2), with a correction for the solvent that we fitted to DFT, searched at random for the complexes, intermediates and saddles, with protons passing directly or by way of the other molecules. It kept only paths on which the named etchant breaks the named bond, though a water may bind the centre too, and which leave the cluster's other bonds whole. So an attack by another of the molecules, on another bond or on a capping group may be faster. Most of that search ran on a quicker network that we taught to copy the potential, which then refined the lowest. All structures are closed shells, so no path by way of radicals, or of the solid's own electrons and holes, was searched.", "structures_and_vibrations": "B3LYP-D4 in PySCF, in a C-PCM continuum of water with SMD's radii (but at least 2 Å for metals), then converged the lowest candidates, followed each saddle downhill to both its ends by relaxations in short steps, and gave the vibrations, by differences of its forces. Its basis is def2-SVP on H to F, and def2-TZVP on heavier atoms without the main groups' f functions, with diffuse functions on N, chalcogens and halogens. Every structure, vibration and energy here is from DFT or beyond. ", "energies": "Final energies are single points by PySCF, in the def2-TZVPD basis with density fitting, in SMD's continuum of water at 25 °C, with SMD18's radii for Br and I and at least 2 Å for each metal. Elements past Kr have def2's scalar-relativistic core potentials, and there is no other relativity, no spin–orbit coupling and no counterpoise correction. The second continuum is C-PCM, with 1.2 times the van der Waals radii (1.32 Å for H, and at least 2.4 Å for metals) and no surface tensions. The values in a vacuum are on the same structures. There most ions with two or more negative charges don't bind their last electrons, which only the basis holds in. CCSD(T) is a composite estimate of its basis limit in a vacuum, with ωB97M-V's solvation energy added: Hartree–Fock in quadruple zeta, MP2's correlation extrapolated from triple and quadruple zeta (both by PySCF), and Psi4's DLPNO-CCSD(T) less its local MP2 in triple zeta, with its normal cut-offs, but for a tight one on pairs and looser ones on triples. The bases are jun-cc-pV(n+d)Z for H, B to F and Al to Cl, cc-pwCVnZ for the d block, and aug-cc-pwCVnZ less its highest diffuse shell for the heavier p block, with core potentials from Cu on. The d block's outer cores and the heavier p block's d shells are correlated, and other cores are frozen. On 14 small reactions of ours, the local approximation was 0.014 eV (0.6% of their mean size) from canonical CCSD(T) on average, and at most 0.04 eV (3%), and bound every complex a little too weakly.", "charges_and_bond_orders": "Charges, Wiberg's bond orders (both in intrinsic atomic orbitals) and frontier levels are ωB97M-V's in SMD. Atoms are numbered by their lines in that point's own structure, and angles are in degrees.", "free_energies": "A free energy adds to each method's energy the zero-point and thermal terms of a rigid rotor and harmonic oscillator, with Grimme's free-rotor entropy for soft modes, at 1 mol/L. Each state is the lowest arrangement that was found for it, with no symmetry number or entropy of conformers, so values are for one bond. Changes of conformer and of hydrogen bonds, the moves of protons away from an intermediate's centre or within the reactants' and products' complexes, and a metal's uptake of water are all taken to be fast.", "barriers_and_rates": "The barrier is the largest rise in free energy along the path, from the separate reactants, their complex, or any intermediate that is reached before that rise's top. B3LYP-D4, with estimated thermal terms, judges which minima off the path are so reached. But where such a minimum seemed deep enough to raise the barrier, and its way in lay within about 30 kJ/mol of that top, ωB97M-V at 25 °C settles it for all methods. Every method's barrier is along the path that is lowest by ωB97M-V, which needn't be its own lowest. Rates are Eyring's, with no tunnelling or recrossing. The continuum is that of pure water at 25 °C at every temperature, which is a rough stand-in for a hot or concentrated bath, and its own entropy is counted in the energy. Bringing molecules together costs a gas's entropy here, so a barrier from the separate reactants probably grows too fast with temperature, by roughly 15 kJ/mol in 100 K, and these rates give no reliable activation energy."}, "known_errors": "These calculations missed their check against measurements, in every method. On 31 measured rates of molecules in water, ωB97M-V's barriers are 13 kJ/mol (17%) off on average, which is over a hundredfold in rate. It orders 49 of 53 clearly different pairs of molecules' rates rightly, but its differences are about as far off as the measured ones are large. Against 19 etch rates of Si, Ge and their compounds, each taken as one site's barrier, it's 27 kJ/mol (30%) off, and orders only 16 of 21 clear pairs rightly, so it doesn't predict selectivities. Its 22 activation energies are 30 kJ/mol (51%) too low on average. No molecule tested an oxidation, fluoride's attack on Si, or any bond of Si or Ge but Si–O, and nothing tested HfO₂, ZrO₂, a low-k film or any III–V compound but AlN. For Si–Si and Si–H bonds, ωB97M-V's barriers are 4 kJ/mol (5%) off on average against five etch rates of silicon, in baths with no oxidant. Water's own path also runs in such a bath, so a barrier above water's doesn't mean that this etchant slows the step. In our own tests, three new searches in place of the one, with an earlier and less thorough way of following them up, moved 102 barriers by 4 kJ/mol (6%) on average, 13 of them by over 10, and by at most 26. Converging and vibrating the structures again in a triple-zeta basis on every atom moved 21 smaller cases' barriers by 1.2 kJ/mol (1.4%) on average, and by at most 4. The forces leave out the grid's response. Adding it, on a finer grid, moved 34 structures' free energies by 0.3 kJ/mol on average (0.4% of a typical barrier), and by at most 3.", "separate_reactants": {"about": "The zero of every level is the cluster alone at 1 mol/L, and the etchant together with its waters at 1 mol/L, each in the continuum.", "cluster": {"centre": "Si2", "centre's_charge": 1.24, "centre's_neighbours": [{"atoms": "Si2–Si4", "group": "SiH₃, which leaves", "length_ang": 2.342, "bond_order": 0.96, "charge": 0.35}, {"atoms": "Si2–O1", "group": "OH", "length_ang": 1.658, "bond_order": 0.75, "charge": -0.92, "hydrogen_bonds_accepted": 0, "angle_from_the_leaving_atom": 106}, {"atoms": "Si2–O3", "group": "OH", "length_ang": 1.658, "bond_order": 0.75, "charge": -0.92, "hydrogen_bonds_accepted": 0, "angle_from_the_leaving_atom": 106}, {"atoms": "Si2–H6", "group": "H", "length_ang": 1.486, "bond_order": 0.87, "charge": -0.21, "angle_from_the_leaving_atom": 115}], "highest_filled_eV": -10.141, "lowest_empty_eV": 0.832}, "etchant_with_its_waters": {"molecules": "OH⁻ + 3 H₂O", "highest_filled_eV": -9.85}}, "mechanism": "associative: the centre takes a new group, and the bond breaks afterwards", "lowest_path_found": [{"point": "the reactants' complex", "molecules": "Si₂H₅O₂⁻ + 4 H₂O", "free_energy_at_25_C_kJ_per_mol": {"ωB97M-V": -9.9, "PBE0-D3(BJ)": -13.5, "r²SCAN-D4": -18.7, "LC-ωPBE-D3(BJ)": -3.7, "CCSD(T)": -9.0, "ωB97M-V in C-PCM": -13.0}, "energy_without_thermal_terms_by_ωB97M-V_kJ_per_mol": -86.2, "centre": "Si2", "centre's_charge": 1.23, "centre's_neighbours": [{"atoms": "Si2–Si4", "group": "SiH₃, which leaves", "length_ang": 2.371, "bond_order": 0.88, "charge": 0.24}, {"atoms": "Si2–O1", "group": "O", "length_ang": 1.603, "bond_order": 0.95, "charge": -1.08, "hydrogen_bonds_accepted": 2, "angle_from_the_leaving_atom": 111}, {"atoms": "Si2–O3", "group": "OH", "length_ang": 1.672, "bond_order": 0.71, "charge": -0.95, "hydrogen_bonds_accepted": 0, "angle_from_the_leaving_atom": 108}, {"atoms": "Si2–H10", "group": "H", "length_ang": 1.498, "bond_order": 0.84, "charge": -0.23, "angle_from_the_leaving_atom": 108}]}, {"point": "saddle 1", "what": "Between the two ends of its descents, Si2–O5 forms and H9 moves from O5 to O1.", "unstable_mode_per_cm": "138i", "that_mode_mostly_changes": ["Si2–O5"], "free_energy_at_25_C_kJ_per_mol": {"ωB97M-V": 28.4, "PBE0-D3(BJ)": 32.6, "r²SCAN-D4": 23.9, "LC-ωPBE-D3(BJ)": 36.2, "CCSD(T)": 34.2, "ωB97M-V in C-PCM": 26.2}, "energy_without_thermal_terms_by_ωB97M-V_kJ_per_mol": -46.7, "centre": "Si2", "centre's_charge": 1.22, "centre's_neighbours": [{"atoms": "Si2–Si4", "group": "SiH₃, which leaves", "length_ang": 2.34, "bond_order": 0.91, "charge": 0.3}, {"atoms": "Si2–O1", "group": "OH", "length_ang": 1.671, "bond_order": 0.73, "charge": -0.92, "hydrogen_bonds_accepted": 0, "angle_from_the_leaving_atom": 117}, {"atoms": "Si2–O3", "group": "OH", "length_ang": 1.668, "bond_order": 0.73, "charge": -0.91, "hydrogen_bonds_accepted": 0, "angle_from_the_leaving_atom": 116}, {"atoms": "Si2–O5", "group": "OH", "length_ang": 2.435, "bond_order": 0.16, "charge": -0.91, "hydrogen_bonds_accepted": 2, "angle_from_the_leaving_atom": 76}, {"atoms": "Si2–H10", "group": "H", "length_ang": 1.499, "bond_order": 0.83, "charge": -0.24, "angle_from_the_leaving_atom": 107}]}, {"point": "intermediate 1", "what": "an adduct", "molecules": "Si₂H₇O₃⁻ + 3 H₂O", "free_energy_at_25_C_kJ_per_mol": {"ωB97M-V": 3.2, "PBE0-D3(BJ)": 8.5, "r²SCAN-D4": 3.3, "LC-ωPBE-D3(BJ)": 11.2, "CCSD(T)": 5.7, "ωB97M-V in C-PCM": 0.2}, "energy_without_thermal_terms_by_ωB97M-V_kJ_per_mol": -72.1, "centre": "Si2", "centre's_charge": 1.27, "centre's_neighbours": [{"atoms": "Si2–Si4", "group": "SiH₃, which leaves", "length_ang": 2.368, "bond_order": 0.87, "charge": 0.24}, {"atoms": "Si2–O1", "group": "OH", "length_ang": 1.718, "bond_order": 0.64, "charge": -0.9, "hydrogen_bonds_accepted": 1, "angle_from_the_leaving_atom": 120}, {"atoms": "Si2–O3", "group": "OH", "length_ang": 1.708, "bond_order": 0.67, "charge": -0.93, "hydrogen_bonds_accepted": 0, "angle_from_the_leaving_atom": 122}, {"atoms": "Si2–O8", "group": "OH", "length_ang": 1.799, "bond_order": 0.49, "charge": -0.86, "hydrogen_bonds_accepted": 2, "angle_from_the_leaving_atom": 91}, {"atoms": "Si2–H10", "group": "H", "length_ang": 1.569, "bond_order": 0.73, "charge": -0.32, "angle_from_the_leaving_atom": 88}]}, {"point": "saddle 2", "what": "Between the two ends of its descents, Si2–Si4 breaks.", "unstable_mode_per_cm": "107i", "that_mode_mostly_changes": ["Si2–Si4"], "free_energy_at_25_C_kJ_per_mol": {"ωB97M-V": 11.3, "PBE0-D3(BJ)": 15.8, "r²SCAN-D4": 11.9, "LC-ωPBE-D3(BJ)": 29.3, "CCSD(T)": 15.9, "ωB97M-V in C-PCM": 4.5}, "energy_without_thermal_terms_by_ωB97M-V_kJ_per_mol": -62.8, "centre": "Si2", "centre's_charge": 1.43, "centre's_neighbours": [{"atoms": "Si2–Si4", "group": "SiH₃, which leaves", "length_ang": 2.683, "bond_order": 0.58, "charge": -0.04}, {"atoms": "Si2–O1", "group": "OH", "length_ang": 1.709, "bond_order": 0.63, "charge": -0.97, "hydrogen_bonds_accepted": 0, "angle_from_the_leaving_atom": 170}, {"atoms": "Si2–O3", "group": "OH", "length_ang": 1.701, "bond_order": 0.66, "charge": -0.88, "hydrogen_bonds_accepted": 1, "angle_from_the_leaving_atom": 90}, {"atoms": "Si2–O7", "group": "OH", "length_ang": 1.701, "bond_order": 0.66, "charge": -0.88, "hydrogen_bonds_accepted": 1, "angle_from_the_leaving_atom": 91}, {"atoms": "Si2–H10", "group": "H", "length_ang": 1.494, "bond_order": 0.8, "charge": -0.24, "angle_from_the_leaving_atom": 79}]}, {"point": "intermediate 2", "what": "an intermediate with the bond broken and a new group on the centre", "molecules": "SiH₄O₃ + SiH₃⁻ + 3 H₂O", "free_energy_at_25_C_kJ_per_mol": {"ωB97M-V": -28.9, "PBE0-D3(BJ)": -24.3, "r²SCAN-D4": -29.3, "LC-ωPBE-D3(BJ)": -5.7, "CCSD(T)": -21.5, "ωB97M-V in C-PCM": -36.1}, "energy_without_thermal_terms_by_ωB97M-V_kJ_per_mol": -99.0, "centre": "Si2", "centre's_charge": 1.66, "centre's_neighbours": [{"atoms": "Si2–Si4", "group": "SiH₃, which leaves", "length_ang": 4.337, "bond_order": 0, "charge": -0.27}, {"atoms": "Si2–O1", "group": "OH", "length_ang": 1.644, "bond_order": 0.76, "charge": -0.94, "hydrogen_bonds_accepted": 0, "angle_from_the_leaving_atom": 44}, {"atoms": "Si2–O3", "group": "OH", "length_ang": 1.644, "bond_order": 0.76, "charge": -0.94, "hydrogen_bonds_accepted": 0, "angle_from_the_leaving_atom": 113}, {"atoms": "Si2–O7", "group": "OH", "length_ang": 1.642, "bond_order": 0.77, "charge": -0.95, "hydrogen_bonds_accepted": 0, "angle_from_the_leaving_atom": 71}, {"atoms": "Si2–H10", "group": "H", "length_ang": 1.47, "bond_order": 0.86, "charge": -0.21, "angle_from_the_leaving_atom": 138}]}, {"point": "saddle 3", "what": "Between the two ends of its descents, H16 moves from O1 to Si4.", "unstable_mode_per_cm": "1099i", "that_mode_mostly_changes": ["O1–H16", "Si4–H16"], "free_energy_at_25_C_kJ_per_mol": {"ωB97M-V": -22.2, "PBE0-D3(BJ)": -18.7, "r²SCAN-D4": -31.7, "LC-ωPBE-D3(BJ)": -1.7, "CCSD(T)": -13.8, "ωB97M-V in C-PCM": -28.6}, "energy_without_thermal_terms_by_ωB97M-V_kJ_per_mol": -83.7, "centre": "Si2", "centre's_charge": 1.64, "centre's_neighbours": [{"atoms": "Si2–Si4", "group": "SiH₃, which leaves", "length_ang": 4.071, "bond_order": 0, "charge": -0.04}, {"atoms": "Si2–O1", "group": "OH", "length_ang": 1.628, "bond_order": 0.81, "charge": -0.99, "hydrogen_bonds_accepted": 1, "angle_from_the_leaving_atom": 43}, {"atoms": "Si2–O3", "group": "OH", "length_ang": 1.65, "bond_order": 0.76, "charge": -0.94, "hydrogen_bonds_accepted": 0, "angle_from_the_leaving_atom": 151}, {"atoms": "Si2–O7", "group": "OH", "length_ang": 1.653, "bond_order": 0.74, "charge": -0.95, "hydrogen_bonds_accepted": 0, "angle_from_the_leaving_atom": 78}, {"atoms": "Si2–H10", "group": "H", "length_ang": 1.477, "bond_order": 0.84, "charge": -0.23, "angle_from_the_leaving_atom": 99}], "other_changing_bonds": [{"atoms": "O1–H16", "length_ang": 1.209, "bond_order": 0.42}, {"atoms": "Si4–H16", "length_ang": 1.875, "bond_order": 0.51}]}, {"point": "the products' complex", "molecules": "SiH₃O₃⁻ + SiH₄ + 3 H₂O", "free_energy_at_25_C_kJ_per_mol": {"ωB97M-V": -127.7, "PBE0-D3(BJ)": -107.1, "r²SCAN-D4": -123.8, "LC-ωPBE-D3(BJ)": -111.4, "CCSD(T)": -123.3, "ωB97M-V in C-PCM": -125.6}, "energy_without_thermal_terms_by_ωB97M-V_kJ_per_mol": -189.7, "centre": "Si2", "centre's_charge": 1.63, "centre's_neighbours": [{"atoms": "Si2–Si4", "group": "SiH₄, which leaves", "length_ang": 4.147, "bond_order": 0, "charge": 0.57}, {"atoms": "Si2–O1", "group": "OH", "length_ang": 1.661, "bond_order": 0.71, "charge": -0.95, "hydrogen_bonds_accepted": 0}, {"atoms": "Si2–O3", "group": "O", "length_ang": 1.591, "bond_order": 0.96, "charge": -1.09, "hydrogen_bonds_accepted": 2}, {"atoms": "Si2–O7", "group": "OH", "length_ang": 1.671, "bond_order": 0.7, "charge": -0.93, "hydrogen_bonds_accepted": 0}, {"atoms": "Si2–H10", "group": "H", "length_ang": 1.487, "bond_order": 0.81, "charge": -0.26}]}], "barrier": {"at_25_C_kJ_per_mol": {"ωB97M-V": 38.4, "PBE0-D3(BJ)": 46.0, "r²SCAN-D4": 42.6, "LC-ωPBE-D3(BJ)": 39.9, "CCSD(T)": 43.2, "ωB97M-V in C-PCM": 39.2}, "range_over_the_methods_kJ_per_mol": 7.6, "that_range_as_percent_of_ωB97M-V's_barrier": 20, "by_ωB97M-V_it_runs": "from the reactants' complex to saddle 1", "its_parts_by_ωB97M-V_kJ_per_mol": {"energy_in_a_vacuum": 31.0, "the_continuum": 8.4, "zero_point_energy": -2.8, "thermal_enthalpy": -1.5, "minus_T_times_entropy": 3.2}, "the_same_rise_by_the_structures'_B3LYP-D4_kJ_per_mol": 54.9}, "rates": [{"celsius": 25, "barrier_by_ωB97M-V_kJ_per_mol": 38.4, "log10_of_the_rate_per_second_with_1_mol_per_L_of_etchant": {"ωB97M-V": 6.1, "PBE0-D3(BJ)": 4.7, "r²SCAN-D4": 5.3, "LC-ωPBE-D3(BJ)": 5.8, "CCSD(T)": 5.2, "ωB97M-V in C-PCM": 5.9}, "log10_of_the_dilute_rate_constant_from_the_separate_reactants_by_ωB97M-V_L_per_mol_s": 7.8}, {"celsius": 80, "barrier_by_ωB97M-V_kJ_per_mol": 39.6, "log10_of_the_rate_per_second_with_1_mol_per_L_of_etchant": {"ωB97M-V": 7.0, "PBE0-D3(BJ)": 6.0, "r²SCAN-D4": 6.5, "LC-ωPBE-D3(BJ)": 5.9, "CCSD(T)": 6.2, "ωB97M-V in C-PCM": 7.0}}], "net_reaction": {"about": "That bond's reaction with the neutral reagent, between separate molecules in the continuum with no explicit water, each at 1 mol/L but for water, which is pure. Against eight measured equilibria, ωB97M-V's net reactions are 28 kJ/mol (109%) too favourable for the four in which HF replaces a borate's OH, and 6 (47%) off on average for the rest.", "smiles": "O + O[SiH](O)[SiH3] >> O[SiH](O)O + [SiH4]", "free_energy_at_25_C_kJ_per_mol": {"ωB97M-V": -132.4, "PBE0-D3(BJ)": -112.4, "r²SCAN-D4": -127.3, "LC-ωPBE-D3(BJ)": -118.0, "CCSD(T)": -127.7, "ωB97M-V in C-PCM": -136.5}, "energy_without_thermal_terms_by_ωB97M-V_kJ_per_mol": -118.3}, "starts_in_the_search": 9088, "series": ["Si–SiH₃, with H or OH on the centre, in which what changes is the number of OH groups on the centre", "SiH(OH)₂–SiH₃ with each etchant"], "structures_ang": {"the separate cluster": ["O -0.580 -1.739 -0.447", "Si -0.658 -0.163 0.062", "O -0.784 -0.036 1.710", "Si 1.394 0.815 -0.506", "H -1.400 -2.255 -0.507", "H -1.851 0.473 -0.554", "H -1.647 -0.178 2.130", "H 1.439 2.221 -0.027", "H 2.509 0.057 0.121", "H 1.578 0.806 -1.981"], "the reactants' complex": ["O -1.283 0.374 1.073", "Si -0.038 -0.229 1.882", "O 1.352 0.693 1.767", "Si 0.484 -2.421 1.146", "O 1.582 1.797 -0.746", "O -0.935 2.740 -0.038", "O -1.690 -0.632 -1.299", "O 0.791 -0.314 -2.373", "H -1.572 -0.232 -0.373", "H -0.266 -0.289 3.362", "H 1.543 1.052 0.864", "H 1.483 -3.085 2.036", "H -0.711 -3.315 1.114", "H 1.067 -2.440 -0.227", "H -1.116 1.850 0.403", "H -1.563 2.792 -0.774", "H 0.715 2.247 -0.602", "H -2.353 -0.079 -1.737", "H -0.127 -0.450 -2.016", "H 1.273 -1.113 -2.108", "H 1.362 1.052 -1.355"], "saddle 1": ["O 1.277 -2.118 -0.913", "Si 0.497 -1.715 0.509", "O -1.125 -1.341 0.398", "Si 1.727 -0.465 2.058", "O 0.648 0.491 -0.513", "O -0.784 0.338 -2.680", "O -2.857 1.283 -1.026", "O -0.858 2.219 0.695", "H 1.463 -1.323 -1.439", "H 0.358 -3.095 1.078", "H -1.319 -0.446 0.078", "H 0.913 0.636 2.642", "H 2.945 0.138 1.450", "H 2.201 -1.290 3.213", "H 1.548 0.821 -0.641", "H -0.169 0.385 -1.869", "H -0.858 -0.606 -2.883", "H -2.258 1.666 -0.346", "H -2.229 0.919 -1.690", "H -0.911 1.942 1.622", "H -0.211 1.560 0.259"], "intermediate 1": ["O 0.296 1.856 1.126", "Si 0.112 0.154 1.275", "O 1.279 -0.712 2.172", "Si -1.729 -0.928 0.252", "O 1.477 -2.703 -0.813", "O -0.737 2.885 -1.263", "O 0.292 0.657 -2.663", "O 1.119 -0.068 -0.199", "H -0.116 2.324 1.867", "H -0.782 0.335 2.551", "H 1.049 -0.753 3.111", "H -2.926 -0.033 0.345", "H -1.668 -1.385 -1.171", "H -2.093 -2.138 1.056", "H 1.682 -3.141 0.026", "H -0.465 2.169 -1.877", "H -0.378 2.581 -0.399", "H 0.589 0.344 -1.766", "H -0.373 0.010 -2.944", "H 2.014 0.297 -0.116", "H 1.357 -1.749 -0.571"], "saddle 2": ["O 1.626 -0.229 -1.024", "Si 0.038 -0.849 -0.914", "O 0.169 -1.291 0.723", "Si -2.321 -2.115 -1.091", "O 0.112 3.089 -0.322", "O 2.392 1.925 0.762", "O -0.721 0.640 -1.228", "O 1.390 0.173 2.682", "H 1.876 0.498 -0.419", "H 0.308 -1.829 -2.008", "H -0.653 -1.640 1.097", "H -2.791 -2.041 -2.528", "H -3.638 -1.975 -0.350", "H -2.070 -3.602 -0.952", "H -0.548 3.378 0.326", "H 1.601 2.434 0.470", "H 2.080 1.388 1.525", "H -0.222 2.218 -0.655", "H -1.687 0.602 -1.173", "H 0.977 -0.404 1.993", "H 2.083 -0.372 3.085"], "intermediate 2": ["O 0.761 1.300 1.623", "Si -0.831 1.117 1.991", "O -1.791 1.885 0.899", "Si 2.224 -1.324 0.114", "O -1.542 0.722 -1.553", "O 1.097 1.226 -1.828", "O -1.235 -0.468 2.131", "O -1.402 -1.726 -0.265", "H -0.594 0.927 -1.777", "H -1.066 1.769 3.288", "H -1.781 1.546 -0.031", "H 3.484 -1.765 -0.617", "H 1.316 -2.453 -0.381", "H 2.548 -1.929 1.473", "H 1.505 0.967 -2.669", "H 1.212 0.613 1.055", "H -2.064 0.946 -2.338", "H -1.502 -0.927 -0.833", "H -1.320 -0.994 1.291", "H 1.463 0.584 -1.161", "H -0.483 -2.016 -0.414"], "saddle 3": ["O 0.891 0.710 0.836", "Si -0.526 1.136 1.513", "O -1.046 2.584 0.917", "Si 1.763 -2.219 1.232", "O -1.100 2.680 -1.831", "O 0.522 0.457 -1.821", "O -1.655 -0.049 1.274", "O -1.184 -1.575 -0.981", "H -1.969 2.427 -2.177", "H -0.455 1.342 2.974", "H -1.106 2.671 -0.068", "H 3.133 -2.712 0.812", "H 0.889 -3.188 0.453", "H 1.664 -2.836 2.612", "H 1.335 0.352 -2.338", "H 1.268 -0.422 1.029", "H -0.524 1.893 -1.985", "H -0.572 -0.944 -1.426", "H -1.538 -0.622 0.476", "H 0.806 0.581 -0.873", "H -0.596 -2.265 -0.629"], "the products' complex": ["O 0.903 -0.814 1.555", "Si -0.700 -1.229 1.427", "O -1.581 -0.139 0.675", "Si 1.613 -0.267 -1.878", "O 1.501 1.873 1.579", "O -0.920 2.359 0.464", "O -0.701 -2.737 0.708", "O -2.418 -0.539 -1.799", "H 1.510 2.255 2.469", "H -1.207 -1.548 2.788", "H -1.192 1.381 0.528", "H 2.843 -0.428 -1.067", "H 1.993 -0.117 -3.307", "H 0.873 0.939 -1.445", "H -0.801 2.526 -0.483", "H 0.756 -1.469 -1.737", "H 1.129 0.147 1.597", "H -1.795 -1.162 -2.198", "H -0.361 -2.786 -0.198", "H 0.638 2.165 1.180", "H -2.082 -0.412 -0.859"]}, "run_times": ["search by a learned potential (OrbMol-v2) plus a model of solvation, 2 runs (11 to 21 atoms): 298 to 1,212 s each on 16 vCPUs (AMD EPYC).", "convergence of saddles, with the descents to their ends, by B3LYP-D4 in C-PCM water, in PySCF, 3 runs (21 atoms): 318 to 607 s each on 8 vCPUs (AMD EPYC, Intel Xeon).", "relaxation of the lowest candidates by B3LYP-D4 in C-PCM water, in PySCF, 4 runs (21 atoms): 247 to 493 s each on 8 vCPUs (AMD EPYC, Intel Xeon).", "vibrations by B3LYP-D4 in C-PCM water, in PySCF, 7 runs (21 atoms): 261 to 353 s each on 16 vCPUs (AMD EPYC, Intel Xeon).", "search by a learned potential (OrbMol-v2) plus a model of solvation, 4 runs (3 to 10 atoms): 10 to 215 s each on 4 vCPUs (AMD EPYC).", "relaxation of the lowest candidates by B3LYP-D4 in C-PCM water, in PySCF, 5 runs (3 to 11 atoms): 15 to 112 s each on 4 vCPUs (AMD EPYC).", "vibrations by B3LYP-D4 in C-PCM water, in PySCF, 5 runs (3 to 11 atoms): 7 to 141 s each on 4 vCPUs (AMD EPYC).", "def2-TZVPD single points in PySCF, in four functionals in SMD water, and in ωB97M-V also in C-PCM and a vacuum, 12 runs (3 to 21 atoms): 18 to 377 s each on 4 vCPUs (AMD EPYC)."]}